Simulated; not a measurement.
{"formula": "K3Hg11", "space_group": "Immm", "property": "optical response and colour of a metal", "method": {"name": "r²SCAN", "program": "dft", "known_error": "In our tests on 21 metals, its reflectance near 633 nm missed the measured one by 4 percentage points in the median, but by 19 to 28 in copper, TiN and AuAl₂, and in an earlier test by 38 in VN."}, "notes": ["The spectrum is that of independent particles, without local fields or spin–orbit coupling. The free electrons' damping isn't calculated, but taken as 0.1 eV. The transitions between bands are smeared by 0.1 eV, and their lifetimes, which would smooth peaks and dips, are left out.", "A reflectance is a flat surface's at normal incidence, and the colour is that of its mirror reflection in daylight. They and ε are means over polarisations. The film is free-standing and has that mean ε, and the sunlight is AM1.5G. The sphere is far smaller than the wavelength, and a value for a range is a mean over photon energy. The dip is the lowest clear local minimum from 390 to 750 nm, and its place is only rough.", "The lowest plasmon is taken as the first energy at which ε₁ rises through zero with an ε₂ under 2, or under 5 if that zero is sharp. The strongest peak of energy loss can lie far higher."], "caution": "The crystal's structure or ground state is in some doubt; see the notes after the results.", "values": {"unscreened_plasma_energy_of_free_electrons_eV": 3.33, "least_unscreened_plasma_energy_over_polarisations_eV": 2.89, "polarisation_of_plasmon_and_onset": "along a", "lowest_plasmon_eV": 6.55, "interband_onset_eV": null, "reflectance_percent": {"450 nm": 57, "550 nm": 46, "633 nm": 46, "650 nm": 47}, "permittivity_at_633_nm": {"ε1": 1.6, "ε2": 15}, "dip_in_reflectance": {"wavelength_nm": 570, "reflectance_percent": 44}, "interband_ε2": {"0.5 eV": 44, "0.75 eV": 20, "1 eV": 9.9, "1.25 eV": 12, "1.5 eV": 18, "2 eV": 14, "3 eV": 11, "5 eV": 2.1}, "colour_CIELAB": {"L*": 74, "a*": 1, "b*": -9, "C*": 9}, "sunlight_absorbed_by_an_opaque_piece_percent": 46, "daylight_through_a_10_nm_film_percent": 29, "width_of_hyperbolic_range_eV": 0.0, "absorption_of_a_small_sphere_in_water_um2_per_um3": {"400 to 700 nm": 17, "700 to 1350 nm": 8.5}, "mean_interband_ε2_from_800_to_2500_nm": 17}, "structure": {"cell": {"a": 5.199, "b": 10.525, "c": 15.074}, "sites": [["K", "2a", 0, 0, 0], ["K", "4i", 0, 0, 0.3018], ["Hg", "2d", 0.5, 0, 0.5], ["Hg", "4h", 0, 0.1954, 0.5], ["Hg", "8l", 0, 0.2886, 0.1384], ["Hg", "8l", 0, 0.3593, 0.3344]], "relaxed_in": "r²SCAN", "starting_structure": "a measured one from the Crystallography Open Database"}, "ground_state": {"method": "r²SCAN", "program": "dft", "energy_above_hull_meV_per_atom": 9, "magnetic_order": "none"}, "notes_on_the_results": {"notes": ["The free electrons' plasma energy is 3.33 eV (3.6 along a, 2.9 along b and 3.4 along c). The plasmon is given for light polarised along a, where the crystal conducts best. That polarisation's ε₁ first rises through zero at 1.36 eV, but with an ε₂ of 12 that is too damped to count as a plasmon. The lowest zero that is sharp, or has little loss, is the plasmon at 6.55 eV. By axis, the lowest plasmons are: 6.55 eV (a zero at 1.36 eV is too damped) along a, 6.42 eV (a zero at 0.93 eV is too damped) along b and 6.49 eV (a zero at 1.21 eV is too damped) along c.", "Up to 8 eV, the mean ε₂ of the transitions between bands has local peaks of 18 at 1.5 eV and 18 at 2.5 eV. For light polarised along a, the ε₂ of the transitions between bands is already over 1 at 0.3 eV, the lowest energy that is looked at, so no onset is given. A clear window, in which it stays under 1 just above the plasmon, is looked for only where the plasmon lies under 5 eV.", "At 633 nm, by axis, ε is 1.1 + 10i along a, 3.9 + 16i along b and −0.20 + 17i along c. Depending on the polarisation, it reflects 40% along a, 47% along b and 52% along c, a contrast of 11 points by the unrounded values.", "Between 0.5 and 5 eV, a small sphere of it in water absorbs with its most prominent peak at 4.92 eV, where its cross-section for each volume is 197 μm² per μm³ and ε is −2.6 + 2.2i. The sphere's plasmon needs ε₁ near −3.5 and a small ε₂.", "From 0.93 eV to 1.35 eV, ε₁ is negative for one polarisation and positive for another, and that is the widest of several such stretches. But to count as hyperbolic it has to be larger in size than ε₂ in both, and no such range is 0.05 eV wide. Within that stretch it comes nearest at 1.10 eV, where ε is −8.8 + 12i along a, 9.3 + 12i along b and −6.7 + 8.9i along c.", "The remaining notes are on the crystal's structure and ground state.", "Its volume ends 8% larger than in the measured structure from which it began, which is beyond the usual error."]}, "run_times": {"this_property": ["r²SCAN single point with independent-particle optics (14 atoms, 144 k-points, 236 bands, k·p interpolation between the k-points): 3.0 min on 4 vCPUs (AMD EPYC)."]}}